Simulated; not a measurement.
{"formula": "Ba2Y3S6", "space_group": "C2/m", "property": "relaxed structure and formation energy", "method": {"name": "r²SCAN+rVV10", "program": "dft", "known_error": "On compounds with a large volume per atom in our tests, it missed measured formation enthalpies by 0.06 eV per atom and volumes by 1.7% on average. Its competing phases and elements may have used any of our builds. Put on one zero, their energies agreed within 0.13 meV per atom in nine of ten, but about one magnetic run in fifty ended in another state."}, "notes": ["A learned potential took the relaxation's first steps, and DFT finished it. No distortion of lower symmetry was looked for, except any that an order of spins or orbitals brings, so the crystal may be unstable against one.", "The hull is built from a list of measured and predicted phases of these elements, in the same method. Most of those were relaxed by a learned potential and then loosely by DFT, which in a few left the potential's cell as it was.", "In our tests the cohesive energies of 22 transition metals missed by 0.4 eV per atom on average, and a compound carries its elements' errors in proportion.", "The states at the Fermi level are averaged over about 0.1 eV.", "A label such as Y1 counts that element's sites, in the structure's order.", "The formation energy is relative to bcc Ba, hcp Y (ferromagnetic in r²SCAN+rVV10, unlike the real metal; the moments lower that metal by about 40 meV per Y atom) and orthorhombic S₈.", "Our list of phases has no other structure of this formula, so none was compared."], "values": {"formation_energy_eV_per_atom": -2.424, "energy_above_hull_meV_per_atom": 39, "cohesive_energy_eV_per_atom": 5.69, "band_gap_eV": 0.0, "states_at_fermi_level_per_eV_per_atom": 0.25, "unenhanced_sommerfeld_coefficient_mJ_per_K2_per_mol_of_atoms": 0.59, "density_g_per_cm3": 4.04, "volume_Å3_per_atom": 27.41, "magnetic_order": "none", "dimensions_of_bonding": 3, "is_polar": false, "nearest_neighbours_Å": {"Y–S": 2.76, "Ba–S": 3.12}, "neighbours": {"Ba": "6 S at 3.12 Å [BaS₆ octahedron, angles 80 to 101°]", "Y1": "6 S (4 at 2.76 and 2 at 2.77 Å) [YS₆ octahedron, angles 87 to 93°]", "Y2": "6 S (4 at 2.76 and 2 at 2.77 Å) [YS₆ octahedron, angles 87 to 93°]", "S1": "3 Y (2 at 2.76 and 1 at 2.77 Å) and 2 Ba at 3.12 Å", "S2": "3 Y (2 at 2.76 and 1 at 2.77 Å) and 2 Ba at 3.12 Å"}, "shortest_distances_of_other_pairs_Å": {"Y–Y": 3.96, "Ba–Ba": 4.0}, "lowest_mixture_of_other_formulas": [{"formula": "BaY2S4", "space_group": "Pnma", "share_of_atoms": 0.636, "formation_energy_eV_per_atom": -2.511, "structure_is_from": "the Materials Project"}, {"formula": "BaS", "space_group": "Fm-3m", "share_of_atoms": 0.182, "formation_energy_eV_per_atom": -2.448, "structure_is_from": "the Materials Project"}, {"formula": "YS", "space_group": "Fm-3m", "share_of_atoms": 0.182, "formation_energy_eV_per_atom": -2.308, "structure_is_from": "the Materials Project"}], "energy_above_that_mixture_meV_per_atom": 39}, "structure": {"cell": {"a": 6.944, "b": 12.008, "c": 7.588, "beta": 107.63}, "sites": [["Ba", "4g", 0, 0.1674, 0], ["Y", "2c", 0, 0, 0.5], ["Y", "4h", 0, 0.3352, 0.5], ["S", "4i", 0.2624, 0, 0.2889], ["S", "8j", 0.2354, 0.1671, 0.7087]], "relaxed_in": "r²SCAN+rVV10", "before_relaxation": {"source": "a calculated one from the Alexandria database", "space_group": "C2/m", "cell": {"a": 7.003, "b": 12.12, "c": 7.648, "beta": 107.67}, "sites": [["Ba", "4g", 0, 0.1673, 0], ["Y", "2c", 0, 0, 0.5], ["Y", "4h", 0, 0.3352, 0.5], ["S", "4i", 0.2617, 0, 0.2902], ["S", "8j", 0.2345, 0.1676, 0.7075]]}}, "notes_on_the_results": {"notes": ["Through its 6 S, Ba shares edges with 3 Ba and 6 Y, and corners with 6 Y. Through its 6 S, each Y shares edges with 4 Ba and 6 Y, and corners with 4 Ba.", "The relaxed crystal is itself among the listed phases, one from Alexandria.", "No lower state came from starting with parallel spins."]}, "run_times": {"relaxation_and_ground_state": ["The learned potential PET-MAD, first guess at the structure, which DFT may not use (11 atoms): 15 s on 4 vCPUs (AMD EPYC).", "r²SCAN+rVV10 single point (11 atoms, 32 k-points, spin-polarised): 15 s on 4 vCPUs (AMD EPYC).", "r²SCAN+rVV10 single point, 4 runs (11 atoms): from 7 s (5×5×5 k-mesh, light settings) to 13 s (294 k-points) on 16 vCPUs (AMD EPYC), summing to 40 s.", "r²SCAN+rVV10 relaxation (11 atoms, 135 k-points, 4 steps): 16 s on 16 vCPUs (AMD EPYC).", "r²SCAN+rVV10 single point with band energies (11 atoms, 160 k-points, bands at 226 k-points): 20 s on 16 vCPUs (AMD EPYC).", "Together these used 22 vCPU-minutes."]}}